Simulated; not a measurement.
{"formula": "Pr8CoGa3", "space_group": "P6_3mc", "property": "electric field gradients and quadrupole couplings", "method": {"name": "r²SCAN", "program": "our DFT code", "known_error": "In our tests on 74 crystals, none a known magnet or with a U, 83 quadrupole couplings lay typically 10% from the measured ones, but small ones can be far off, and in four salts with nearly degenerate d orbitals Fe's Mössbauer splittings were mostly 1.6 to 3 times too large."}, "notes": ["The gradients are for atoms at rest. Vzz is the tensor's principal value of largest size. A coupling is the size of eQVzz/h, for the isotope's tabulated quadrupole moment Q (Stone, IAEA, INDC(NDS)-0833, 2021). A site's number counts its element's sites in the structure's order.", "The gradients are those of the magnetic state, whose order, uneven filling of the orbitals or slight distortion can give a site a gradient or an asymmetry that the structure's symmetry forbids. Where it makes a site's atoms differ, the largest is given. An NQR line leaves out the hyperfine field of that order, which would split it.", "In our tests on five metals of lanthanides with 4f in the core, each relaxed in both codes, our DFT code's and VASP's gradients at atoms other than the lanthanide and Pt differed by up to a quarter, and small ones and their asymmetries by more.", "Any hyperfine field from the 4f moments of Pr is left out.", "The remaining notes are on the crystal's structure and ground state.", "Pr is calculated as trivalent, with its 4f electrons held in the core, so their moment and levels are left out. Its PAW file is pslibrary's, regenerated with an added f projector that was set by agreement with VASP.", "r²SCAN can give a metal moments that are too large, or that the real one lacks, and can choose the wrong order."], "caution": "Some of these results are doubtful; see the notes after them.", "values": {"sites": {"Pr1": {"Vzz_1e21_V_per_m2": null}, "Pr2": {"Vzz_1e21_V_per_m2": null}, "Pr3": {"Vzz_1e21_V_per_m2": null}, "Pr4": {"Vzz_1e21_V_per_m2": null}, "Co": {"Vzz_1e21_V_per_m2": 1.53, "asymmetry": 0.0, "isotope": "59Co", "quadrupole_coupling_size_MHz": 15.5, "highest_NQR_line_MHz": 3.33}, "Ga": {"Vzz_1e21_V_per_m2": 2.58, "asymmetry": 0.93, "Vzz_axis": "towards a neighbouring Pr", "isotope": "69Ga", "quadrupole_coupling_size_MHz": 10.7, "highest_NQR_line_MHz": 6.05}}}, "structure": {"cell": {"a": 10.52, "c": 7.131}, "sites": [["Pr", "2a", 0, 0, 0], ["Pr", "2b", "1/3", "2/3", 0.1066], ["Pr", "6c", 0.1704, 0.8296, 0.7838], ["Pr", "6c", 0.4629, 0.5371, 0.4864], ["Co", "2b", "1/3", "2/3", 0.7186], ["Ga", "6c", 0.1645, 0.8355, 0.2385]], "relaxed_in": "r²SCAN", "starting_structure": "a calculated one from the Materials Project"}, "ground_state": {"method": "r²SCAN", "program": "our DFT code", "energy_above_hull_meV_per_atom": 0, "magnetic_order_without_4f_moments": "ferrimagnetic", "kind_of_order_is_decided_in_this_method": false}, "notes_on_the_results": {"notes": ["In 10²¹ V/m², Vzz comes out as −3.45 (asymmetry 0.00) at Pr1, +7.39 (asymmetry 0.00) at Pr2, +4.8 (asymmetry 0.70) at Pr3 and −3.74 (asymmetry 0.18) at Pr4. That isn't given as a value, since the 4f electrons are frozen as a round shell, which leaves out their own gradient.", "By Löwdin's projections, Ga's p orbital along the axis of Vzz holds 0.82 electrons, and the two across it 0.85 each on average. These counts move charge from anions to cations, so they compare only between sites with like neighbours, and to about 0.03 electron. In our tests an imbalance of under 0.2 electron followed the gradient poorly.", "At Co, a coarser mesh of k-points may change the gradient by up to a quarter, or by 0.04 × 10²¹ V/m² where it is small.", "Where the asymmetry is near 1, Vzz's sign and axis say little.", "The remaining notes are on the crystal's structure and ground state.", "The magnetic order is undecided, since the lowest states are too close to rank with confidence."]}, "run_times": {"this_property": ["Our DFT code, r²SCAN single point with electric field gradients, 2 runs (24 atoms, spin-polarised): 2.4 min (175 k-points) and 5.0 min (324 k-points) on 16 vCPUs (AMD EPYC).", "Our DFT code, r²SCAN single point (24 atoms, 200 k-points, spin-polarised): 4.1 min on 16 vCPUs (AMD EPYC).", "Together these used 3.1 vCPU-hours."]}}